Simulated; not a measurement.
{"formula": "C10H14CuN2O7S2", "space_group": "P-1", "property": "electric field gradients and quadrupole couplings", "method": {"name": "r²SCAN+rVV10", "program": "dft", "known_error": "In our tests on 74 crystals, none a known magnet or with a U, 83 quadrupole couplings lay typically 10% from the measured ones, but small ones can be far off, and in four salts with nearly degenerate d orbitals Fe's Mössbauer splittings were mostly 1.6 to 3 times too large."}, "notes": ["The gradients are for atoms at rest. Vzz is the tensor's principal value of largest size. A coupling is the size of eQVzz/h, for the isotope's tabulated quadrupole moment Q (Stone, IAEA, INDC(NDS)-0833, 2021). A site's number counts its element's sites in the structure's order.", "The gradients are those of the magnetic state, whose order, uneven filling of the orbitals or slight distortion can give a site a gradient or an asymmetry that the structure's symmetry forbids. Where it makes a site's atoms differ, the largest is given. An NQR line leaves out the hyperfine field of that order, which would split it.", "Our tests had no ²H, and no ¹⁴N in a molecule. Where water or a CH₃, NH₃ or NH₄ group turns, a measured coupling is an average, and can be far smaller.", "The remaining notes are on the crystal's structure and ground state.", "r²SCAN binds monovalent Cu in oxides too weakly against divalent Cu and the metal, by about 0.1 eV for each Cu atom in our test against measurement. So it makes Cu₂O unstable against CuO and Cu, though the real one is stable.", "Without a U, the gap in r²SCAN+rVV10 of a compound with moments on an open d shell can be several times too narrow.", "r²SCAN+rVV10 can choose the wrong magnetic order, or give one to a crystal that really has none."], "caution": "Some of these results are doubtful; see the notes after them.", "structure": {"cell": {"a": 7.084, "b": 9.287, "c": 11.544, "alpha": 66.58, "beta": 78.84, "gamma": 82.83}, "sites": [["N", "2i", 0.0546, 0.2083, 0.1408], ["N", "2i", 0.269, 0.0603, 0.3456], ["H", "2i", 0.0365, 0.7983, 0.2238], ["H", "2i", 0.0609, 0.9227, 0.9339], ["H", "2i", 0.1531, 0.6266, 0.4308], ["H", "2i", 0.133, 0.4558, 0.8283], ["H", "2i", 0.1824, 0.3011, 0.5059], ["H", "2i", 0.2601, 0.7663, 0.2047], ["H", "2i", 0.332, 0.5128, 0.4399], ["H", "2i", 0.2288, 0.0474, 0.6868], ["H", "2i", 0.3019, 0.7993, 0.642], ["H", "2i", 0.3214, 0.8201, 0.4195], ["H", "2i", 0.3525, 0.7458, 0.9807], ["H", "2i", 0.3621, 0.5465, 0.6014], ["H", "2i", 0.3881, 0.5028, 0.9278], ["H", "2i", 0.5461, 0.5511, 0.2755], ["Cu", "2i", 0.2806, 0.0576, 0.1733], ["C", "2i", 0.0339, 0.3356, 0.171], ["C", "2i", 0.0837, 0.8184, 0.9118], ["C", "2i", 0.1229, 0.5574, 0.8537], ["C", "2i", 0.2135, 0.1919, 0.4911], ["C", "2i", 0.2322, 0.1923, 0.369], ["C", "2i", 0.2374, 0.0495, 0.5916], ["C", "2i", 0.2457, 0.7183, 0.938], ["C", "2i", 0.2642, 0.585, 0.9093], ["C", "2i", 0.277, 0.9128, 0.5676], ["C", "2i", 0.2904, 0.9228, 0.4435], ["O", "2i", 0.1539, 0.8062, 0.2533], ["O", "2i", 0.2216, 0.5447, 0.4931], ["O", "2i", 0.1866, 0.2232, 0.8111], ["O", "2i", 0.2906, 0.0408, 1.0085], ["O", "2i", 0.4688, 0.5427, 0.646], ["O", "2i", 0.4663, 0.0515, 0.8048], ["O", "2i", 0.4762, 0.2696, 0.8706], ["S", "2i", 0.2158, 0.3746, 0.2386], ["S", "2i", 0.3545, 0.1498, 0.8738]], "relaxed_in": "r²SCAN+rVV10", "starting_structure": "a measured one from the Crystallography Open Database"}, "values": {"sites": {"N1": {"Vzz_1e21_V_per_m2": -5.18, "asymmetry": 0.19, "isotope": "14N", "quadrupole_coupling_size_MHz": 2.56, "highest_NQR_line_MHz": 2.04}, "N2": {"Vzz_1e21_V_per_m2": -5.18, "asymmetry": 0.19, "isotope": "14N", "quadrupole_coupling_size_MHz": 2.56, "highest_NQR_line_MHz": 2.04}, "H1": {"Vzz_1e21_V_per_m2": 3.49, "asymmetry": 0.12, "isotope": "2H", "quadrupole_coupling_size_MHz": 0.241, "highest_NQR_line_MHz": 0.188}, "H2": {"Vzz_1e21_V_per_m2": 2.8, "asymmetry": 0.06, "isotope": "2H", "quadrupole_coupling_size_MHz": 0.193, "highest_NQR_line_MHz": 0.148}, "H3": {"Vzz_1e21_V_per_m2": 4.02, "asymmetry": 0.1, "isotope": "2H", "quadrupole_coupling_size_MHz": 0.278, "highest_NQR_line_MHz": 0.216}, "H4": {"Vzz_1e21_V_per_m2": 2.68, "asymmetry": 0.07, "isotope": "2H", "quadrupole_coupling_size_MHz": 0.185, "highest_NQR_line_MHz": 0.142}, "H5": {"Vzz_1e21_V_per_m2": 2.68, "asymmetry": 0.05, "isotope": "2H", "quadrupole_coupling_size_MHz": 0.185, "highest_NQR_line_MHz": 0.142}, "H6": {"Vzz_1e21_V_per_m2": 3.74, "asymmetry": 0.1, "isotope": "2H", "quadrupole_coupling_size_MHz": 0.258, "highest_NQR_line_MHz": 0.2}, "H7": {"Vzz_1e21_V_per_m2": 3.05, "asymmetry": 0.15, "isotope": "2H", "quadrupole_coupling_size_MHz": 0.211, "highest_NQR_line_MHz": 0.166}, "H8": {"Vzz_1e21_V_per_m2": 2.81, "asymmetry": 0.04, "isotope": "2H", "quadrupole_coupling_size_MHz": 0.194, "highest_NQR_line_MHz": 0.148}, "H9": {"Vzz_1e21_V_per_m2": 2.81, "asymmetry": 0.05, "isotope": "2H", "quadrupole_coupling_size_MHz": 0.194, "highest_NQR_line_MHz": 0.148}, "H10": {"Vzz_1e21_V_per_m2": 2.79, "asymmetry": 0.07, "isotope": "2H", "quadrupole_coupling_size_MHz": 0.193, "highest_NQR_line_MHz": 0.148}, "H11": {"Vzz_1e21_V_per_m2": 2.72, "asymmetry": 0.05, "isotope": "2H", "quadrupole_coupling_size_MHz": 0.188, "highest_NQR_line_MHz": 0.144}, "H12": {"Vzz_1e21_V_per_m2": 3.27, "asymmetry": 0.1, "isotope": "2H", "quadrupole_coupling_size_MHz": 0.226, "highest_NQR_line_MHz": 0.175}, "H13": {"Vzz_1e21_V_per_m2": 2.82, "asymmetry": 0.03, "isotope": "2H", "quadrupole_coupling_size_MHz": 0.195, "highest_NQR_line_MHz": 0.148}, "H14": {"Vzz_1e21_V_per_m2": 3.7, "asymmetry": 0.1, "isotope": "2H", "quadrupole_coupling_size_MHz": 0.256, "highest_NQR_line_MHz": 0.198}, "Cu": {"Vzz_1e21_V_per_m2": -10.4, "asymmetry": 0.21, "Vzz_axis": "at 81° to its shortest bond (to O)", "isotope": "63Cu", "quadrupole_coupling_size_MHz": 55.1, "highest_NQR_line_MHz": 27.7}, "C1": {"Vzz_1e21_V_per_m2": -2.04, "asymmetry": 0.43}, "C2": {"Vzz_1e21_V_per_m2": -3.23, "asymmetry": 0.98}, "C3": {"Vzz_1e21_V_per_m2": 3.05, "asymmetry": 0.36}, "C4": {"Vzz_1e21_V_per_m2": 3.12, "asymmetry": 0.38}, "C5": {"Vzz_1e21_V_per_m2": -2.06, "asymmetry": 0.34}, "C6": {"Vzz_1e21_V_per_m2": 4.29, "asymmetry": 0.08}, "C7": {"Vzz_1e21_V_per_m2": 3.29, "asymmetry": 0.17}, "C8": {"Vzz_1e21_V_per_m2": 4.13, "asymmetry": 0.04}, "C9": {"Vzz_1e21_V_per_m2": 3.11, "asymmetry": 0.1}, "C10": {"Vzz_1e21_V_per_m2": -3.26, "asymmetry": 0.96}, "O1": {"Vzz_1e21_V_per_m2": -12.7, "asymmetry": 0.88, "isotope": "17O", "quadrupole_coupling_size_MHz": 7.89, "highest_NQR_line_MHz": 2.13}, "O2": {"Vzz_1e21_V_per_m2": -13.5, "asymmetry": 0.83, "isotope": "17O", "quadrupole_coupling_size_MHz": 8.35, "highest_NQR_line_MHz": 2.27}, "O3": {"Vzz_1e21_V_per_m2": 13.2, "asymmetry": 0.06, "isotope": "17O", "quadrupole_coupling_size_MHz": 8.2, "highest_NQR_line_MHz": 2.46}, "O4": {"Vzz_1e21_V_per_m2": 14.4, "asymmetry": 0.4, "isotope": "17O", "quadrupole_coupling_size_MHz": 8.9, "highest_NQR_line_MHz": 2.59}, "O5": {"Vzz_1e21_V_per_m2": -12.7, "asymmetry": 0.9, "isotope": "17O", "quadrupole_coupling_size_MHz": 7.85, "highest_NQR_line_MHz": 2.11}, "O6": {"Vzz_1e21_V_per_m2": 14.1, "asymmetry": 0.26, "isotope": "17O", "quadrupole_coupling_size_MHz": 8.72, "highest_NQR_line_MHz": 2.58}, "O7": {"Vzz_1e21_V_per_m2": 13.1, "asymmetry": 0.04, "isotope": "17O", "quadrupole_coupling_size_MHz": 8.12, "highest_NQR_line_MHz": 2.43}, "S1": {"Vzz_1e21_V_per_m2": -26.0, "asymmetry": 0.64, "isotope": "33S", "quadrupole_coupling_size_MHz": 43.7, "highest_NQR_line_MHz": 23.3}, "S2": {"Vzz_1e21_V_per_m2": -1.82, "asymmetry": 0.61, "isotope": "33S", "quadrupole_coupling_size_MHz": 3.05, "highest_NQR_line_MHz": 1.62}}}, "ground_state": {"method": "r²SCAN+rVV10", "program": "dft", "energy_above_hull_meV_per_atom": 200, "magnetic_order": "antiferromagnetic"}, "notes_on_the_results": {"notes": ["By Löwdin's projections, Cu's d orbitals hold 9.30 electrons, and dxy + dx²−y² − (dxz + dyz)/2 − dz² is −0.59, with z along the axis of Vzz. These counts move charge from anions to cations, so they compare only between sites with like neighbours, and to about 0.03 electron. A positive imbalance makes Vzz more positive, but uneven p orbitals, which aren't counted, often outweigh it.", "Where the asymmetry is near 1, Vzz's sign and axis say little.", "The remaining notes are on the crystal's structure and ground state.", "The crystal's relaxation moved far from the starting structure.", "Its volume ends 5% smaller than in the measured structure from which it began. The calculation leaves out thermal and zero-point expansion."]}, "run_times": {"this_property": ["r²SCAN+rVV10 single point with electric field gradients (72 atoms, 60 k-points, spin-polarised): 4.3 min on 16 vCPUs (Intel Xeon).", "r²SCAN+rVV10 single point (72 atoms, 60 k-points, spin-polarised): 5.7 min on 16 vCPUs (Intel Xeon).", "Together these used 2.7 vCPU-hours."]}}